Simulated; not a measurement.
{"formula": "IrO2", "space_group": "Pa-3", "property": "shifts of the vibrations at Γ with pressure", "method": {"name": "harmonic modes at Γ, from force constants by displacements in r²SCAN, in cells with 2% less and more volume, with the shape and atoms relaxed, in the same magnetic order", "program": "The DFT code, with our own scripts for the modes and their slopes", "known_error": "In our only test on a metal, Sb, the slope was nearly twice the measured one, while in 14 insulators without moments, half of 62 measured slopes, all under 10 cm⁻¹ per GPa, were met within 0.4."}, "notes": ["A Grüneisen parameter is −d ln ν/d ln V, and a slope is that times the frequency over the bulk modulus, both at zero pressure and 0 K.", "In our tests on 20 non-magnetic metals in r²SCAN, 1.5 times the k-points along each axis changed the highest line's Grüneisen parameter by 3% or less in 18, and by 10 and 14% in the other two.", "In our tests, two codes' Grüneisen parameters differed by up to 0.15 for lines above 170 cm⁻¹, and mostly by up to 0.4 for those from 90 to 150, and none under 90 was compared.", "The k-points can move a metal's low modes far: in our tests a denser mesh raised one by half in one metal, and made a large imaginary one real in another.", "The values leave out spin–orbit coupling.", "The remaining notes are on the crystal's structure and ground state.", "A real form can lie above another if it is made at high pressure or temperature. DFT can also misrank two forms, as r²SCAN puts rutile above anatase, and hcp Co above bcc.", "Without a U, r²SCAN can turn an insulating oxide or halide with moments into a metal.", "r²SCAN can give a metal moments that are too large, or that the real one lacks, and can choose the wrong order."], "caution": "Some of these results are doubtful; see the notes after them.", "values": {"highest_mode_slope_cm-1_per_GPa": 3.6, "highest_mode_gruneisen_parameter": 1.7, "least_gruneisen_parameter_of_modes_from_50_cm-1": 0.75, "modes": [{"frequency_cm-1": 191, "symmetry": "Eu", "allowed_in": "neither Raman nor infrared", "gruneisen_parameter": 1.21, "slope_cm-1_per_GPa": 0.7, "kinetic_energy_and_motion": "Ir 98%"}, {"frequency_cm-1": 199, "symmetry": "Tu", "allowed_in": "infrared", "gruneisen_parameter": 1.24, "slope_cm-1_per_GPa": 0.8, "kinetic_energy_and_motion": "Ir 96%"}, {"frequency_cm-1": 215, "symmetry": "Au", "allowed_in": "neither Raman nor infrared", "gruneisen_parameter": 1.24, "slope_cm-1_per_GPa": 0.8, "kinetic_energy_and_motion": "Ir 98%"}, {"frequency_cm-1": 255, "symmetry": "Tu", "allowed_in": "infrared", "gruneisen_parameter": 1.66, "slope_cm-1_per_GPa": 1.3, "kinetic_energy_and_motion": "Ir 100%"}, {"frequency_cm-1": 338, "symmetry": "Ag", "allowed_in": "Raman", "gruneisen_parameter": 0.85, "slope_cm-1_per_GPa": 0.9, "kinetic_energy_and_motion": "O 100%"}, {"frequency_cm-1": 395, "symmetry": "Tg", "allowed_in": "Raman", "gruneisen_parameter": 1.13, "slope_cm-1_per_GPa": 1.4, "kinetic_energy_and_motion": "O 100%"}, {"frequency_cm-1": 404, "symmetry": "Tu", "allowed_in": "infrared", "gruneisen_parameter": 0.77, "slope_cm-1_per_GPa": 1.0, "kinetic_energy_and_motion": "O 93%"}, {"frequency_cm-1": 439, "symmetry": "Au", "allowed_in": "neither Raman nor infrared", "gruneisen_parameter": 0.75, "slope_cm-1_per_GPa": 1.0, "kinetic_energy_and_motion": "O 98%"}, {"frequency_cm-1": 582, "symmetry": "Eg", "allowed_in": "Raman", "gruneisen_parameter": 2.15, "slope_cm-1_per_GPa": 3.9, "kinetic_energy_and_motion": "O 100%; stretches Ir–O"}, {"frequency_cm-1": 611, "symmetry": "Tg", "allowed_in": "Raman", "gruneisen_parameter": 1.87, "slope_cm-1_per_GPa": 3.6, "kinetic_energy_and_motion": "O 100%; stretches Ir–O"}, {"frequency_cm-1": 640, "symmetry": "Tg", "allowed_in": "Raman", "gruneisen_parameter": 1.75, "slope_cm-1_per_GPa": 3.5, "kinetic_energy_and_motion": "O 100%; stretches Ir–O"}, {"frequency_cm-1": 658, "symmetry": "Tu", "allowed_in": "infrared", "gruneisen_parameter": 1.84, "slope_cm-1_per_GPa": 3.8, "kinetic_energy_and_motion": "O 92%; stretches Ir–O"}, {"frequency_cm-1": 683, "symmetry": "Tu", "allowed_in": "infrared", "gruneisen_parameter": 1.63, "slope_cm-1_per_GPa": 3.5, "kinetic_energy_and_motion": "O 96%; stretches Ir–O"}, {"frequency_cm-1": 685, "symmetry": "Eu", "allowed_in": "neither Raman nor infrared", "gruneisen_parameter": 1.7, "slope_cm-1_per_GPa": 3.6, "kinetic_energy_and_motion": "O 98%; stretches Ir–O"}], "bulk_modulus_GPa": 319}, "structure": {"cell": {"a": 4.884}, "sites": [["Ir", "4a", 0, 0, 0], ["O", "8c", 0.3494, 0.3494, 0.3494]], "relaxed_in": "r²SCAN", "starting_structure": "a calculated one from the Materials Project"}, "ground_state": {"method": "r²SCAN", "program": "dft", "energy_above_hull_meV_per_atom": 82, "magnetic_order": "ferromagnetic"}, "notes_on_the_results": {"notes": ["If it's really a metal, free electrons largely hide the infrared lines.", "A separate calculation of its harmonic spectrum, by frozen waves, found no imaginary mode at its own wavevectors.", "The remaining notes are on the crystal's structure and ground state.", "The crystal lies 82 meV per atom above another structure of this formula, a measured one (COD 2101854) in space group P4_2/mnm.", "Spin–orbit coupling takes the ground state's density of states at the Fermi level from 0.48 to 0.60 per eV per atom."]}, "run_times": {"this_property": ["r²SCAN relaxation in a fixed cell, 3 runs (12 atoms, 686 k-points, spin-polarised, 3 steps): 12 to 15 s each on 16 vCPUs (AMD EPYC), summing to 40 s.", "r²SCAN finite-difference Γ-point phonons with their ground state, 3 runs (12 atoms, 686 k-points, spin-polarised): 2.3 to 3.1 min each on 16 vCPUs (AMD EPYC), summing to 8.4 min.", "Together these used 2.4 vCPU-hours."]}}